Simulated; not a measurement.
{"title": "HF splitting its H–F bond, from starts over Hf and O, on amorphous HfO₂ with 6.7 OH per nm²", "sort": "an etchant's dissociation", "process": "chemical etching, by neutral molecules or atoms in a vacuum, with no ions, light or solvent", "equation": "the surface + HF(g) → F (on 1 Hf) + H (on 1 O)", "notation": "A star marks an atom that is bound to the rest of the solid, a dot a dangling bond, and (g) one molecule or atom in the gas.", "surface": "amorphous HfO₂ with 6.7 OH per nm².", "molecules": ["HF, hydrogen fluoride"], "series": [{"series": "A molecule parts over two of the surface's atoms (the proton's relay: none; the surface: amorphous HfO₂ with 6.7 OH per nm²; the atoms to which its halves are drawn: Hf and O)", "what_changes": "the etchant", "here": "HF"}, {"series": "A molecule parts over two of the surface's atoms (the etchant: HF; the proton's relay: none; the atoms to which its halves are drawn: a cation and O)", "what_changes": "the surface and its site", "here": "amorphous HfO₂ with 6.7 OH per nm²; Hf and O"}], "method": {"slab": "The slab was cut from a glass that the learned potential PET-MAD-S 1.6 quenched from the melt, and that r²SCAN+rVV10 relaxed to zero stress. Its lower part is held, and carries three split water molecules. That potential placed the water, and annealed the slab, and r²SCAN+rVV10 then chose among several forms. For this record DFT relaxed all but the 49 held atoms of the slab's 105 (Hf₂₈H₁₄O₆₃), in a periodic cell of 11.05 by 10.82 Å at 92° (1.19 nm²) that is 25 Å high.", "dft": "Plane-wave PAW DFT, with a cutoff of 570 eV (around which the plane waves fade out), the Γ point alone, Gaussian smearing of 0.01 eV and a dipole correction. Each gas is one molecule in a box, at the same cutoff. Structures were converged on r²SCAN+rVV10's own forces, to 0.03 eV/Å unless a doubt says otherwise, by our optimiser, in which a learned potential only chooses the next point. Each energy is then a single point with a search for lower electronic states, magnetic ones included. The values in HSE06-D3(BJ), rev-vdW-DF2, RPBE and ωB97M-V are such single points on r²SCAN+rVV10's structures, and not those methods' own minima or saddles. RPBE has no dispersion term, so can put a state that dispersion binds, as it does a large adsorbed molecule, far too high.", "search": "Paths were searched with the potential PET-MAD (PET-MAD-S 1.6, learned from r²SCAN without spin), with D3(BJ) added. From 10 choices of reacting atoms it relaxed 179 poses with the bonds half made, tried to climb from 26 of them to saddles, and drove the bonds from 16 other starts, and found 32 paths, repeats included. The choices were of these sorts: over two bonded atoms; over two atoms that aren't bonded. 9 of the lowest paths were then tried in DFT. The record gives one that runs downhill from the gas if there is one, and otherwise the lowest, preferring those without side reactions. Each saddle has a negative curvature in DFT, and was followed down on both sides. A lower path, or another reaction altogether, may exist. Any barrier between the gas and the path's start wasn't searched for in DFT. Beside those counts, a second search from 40 new starts, with another learned potential, offered DFT two further paths. The path that is given came from it. DFT also relaxed an adsorbed form that an earlier search had met on this surface, for this step or another. That gave the adsorbed complex.", "zero_point_terms": "They are harmonic, from the vibrations of 13 atoms at and around the reacting bonds, with all the others held.", "warnings": "The optimiser's points go through the program's interface for dynamics, which can warn of a trajectory's energy whenever the search jumps to an unrelated structure. A real change of electronic state at a given structure shows against its single point, and is then listed as a doubt."}, "known_errors": ["This sort of step hasn't been checked against measurements. Where 17 saddles from the same search were set against experiments, mostly for small molecules on silicon and metals, r²SCAN+rVV10's energy from the gas was off by 0.38 eV on average (70% of their mean size), and too low in 16.", "In a random 44 steps with a whole barrier, a harder search from another seed moved that by a mean 0.04 eV (3%), and lowered no highest saddle by over 0.05 eV, but in two it found only a barrier 0.3 or 0.5 eV (5 or 48%) higher. Of eight with a partial or stray path, it lowered one by 1.05 eV (75% of those barriers' mean). Of 11 with no barrier, it gave a saddle in one. ", "Energies are electronic ones, extrapolated to no smearing, with no zero-point, thermal or entropy terms and no spin–orbit coupling. They hold for this slab and coverage, and the slab's size wasn't varied for this case."], "doubts": ["This is one patch of 1.2 nm² of one glass, whose sites differ from each other and from other patches'."], "reacting_bonds": {"mechanism_searched": "The molecule's F is drawn towards Hf, but may end elsewhere. Its H is drawn towards O, but may end elsewhere.", "site_and_mechanism": "over two bonded atoms", "bonds_to_break": ["F106–H107"], "pairs_that_the_search_drew_together": ["Hf71–F106", "O61–H107"]}, "outcome": "One saddle was found on the path.", "values": [{"quantity": "barrier"}, {"quantity": "saddle's energy from the gas"}, {"quantity": "reverse barrier"}, {"quantity": "adsorption energy", "definition": "The energy of the adsorbed complex less that of the reactants apart. It's negative where the gas binds, before it reacts. Only places near the reacting sites were searched.", "eV": {"r²SCAN+rVV10": -0.97, "HSE06-D3(BJ)": -0.95, "rev-vdW-DF2": -0.91, "RPBE": -0.63, "ωB97M-V": -0.81}, "agreement": "The slab's 4 methods with dispersion agree on the sign, and span 0.16 eV, or 16% of r²SCAN+rVV10's value. RPBE, without dispersion, has the same sign as r²SCAN+rVV10.", "zero_point_term_to_add_eV": {"r²SCAN+rVV10": 0.05}}, {"quantity": "reaction energy", "definition": "The energy of the path's end less that of the reactants apart. It's negative where the step releases energy. The product is the minimum in which this path ends, and may not be the lowest.", "eV": {"r²SCAN+rVV10": -1.1, "HSE06-D3(BJ)": -0.96, "rev-vdW-DF2": -0.89, "RPBE": -0.32, "ωB97M-V": -1.0}, "agreement": "The slab's 4 methods with dispersion agree on the sign, and span 0.21 eV, or 19% of r²SCAN+rVV10's value. RPBE, without dispersion, has the same sign as r²SCAN+rVV10.", "zero_point_term_to_add_eV": {"r²SCAN+rVV10": 0.1}}, {"quantity": "reaction energy to the lowest product found", "definition": "The energy of the same bond's splitting, to the lowest product of a separate search over sites and conformers, which a learned potential proposed and DFT relaxed. No path to that product was calculated. This case's series take this value. Its route or site: over two bonded atoms. In it O78 is bonded to H107, Hf62 and Hf79; Hf84 is bonded to F106, O68, O83, O81, O54 and O94; F106 is bonded to Hf84; H107 is bonded to O78. The lowest product also has Hf74–O97 formed, and O78–Hf84 parted, which its energy includes.", "eV": {"r²SCAN+rVV10": -1.18, "HSE06-D3(BJ)": -1.04, "rev-vdW-DF2": -1.0, "RPBE": -0.55, "ωB97M-V": -1.06}, "agreement": "The slab's 4 methods with dispersion agree on the sign, and span 0.18 eV, or 15% of r²SCAN+rVV10's value. RPBE, without dispersion, has the same sign as r²SCAN+rVV10."}], "states": {"about": "All of these are r²SCAN+rVV10's, unless a key names another method. An atom's number is its place in the cell, and a bonded neighbour is any atom within about 1.3 times the sum of the covalent radii, which at a saddle can be a mere contact. Energies count from the surface before the step, with any arriving gas far away. An imaginary wavenumber is from DFT's curvature along a direction that the optimiser's model gave, so its size is a lower limit. Stiff vibrations are the harmonic ones above 1300 cm⁻¹, of the atoms around the reacting bonds alone. A slab's gap and edges are those of the whole thin slab at its k-points, surface states and underside included, so they aren't the material's own. Where a molecule has no bound empty level, its LUMO is a state of its box. The dipole is the whole cell's, and is positive where its positive end is on top.", "in_order": [{"state": "the surface before the step", "is": "a minimum", "stiff_vibrations_per_cm": [1320, 2607, 3673], "bonded_neighbours_Å": {"O61": "Hf62 2.01, Hf52 2.13, Hf71 2.25", "Hf71": "O100 2.00, O56 2.04, O80 2.06, O70 2.12, O67 2.20, O61 2.25"}, "bader_charges_e": {"O61": -1.36, "Hf71": 2.71}, "gap_eV": {"r²SCAN+rVV10": 4.29, "HSE06-D3(BJ)": 5.31}, "band_edges_from_the_vacuum_eV": {"r²SCAN+rVV10": {"highest_filled": -5.69, "lowest_empty": -1.4}, "HSE06-D3(BJ)": {"highest_filled": -6.39, "lowest_empty": -1.07}}, "dipole_e_Å": 0.44}, {"state": "the arriving gas", "is": "a molecule of HF", "lengths_Å": {"F106–H107": 0.92}, "stiff_vibrations_per_cm": [4095], "bonded_neighbours_Å": {"F106": "H107 0.92", "H107": "F106 0.92"}, "bader_charges_e": {"F106": -0.72, "H107": 0.72}, "homo_lumo_gap_eV": {"r²SCAN+rVV10": 9.73, "HSE06-D3(BJ)": 10.74}}, {"state": "the adsorbed complex", "is": "a minimum off the path, the lowest that was found with the gas whole, which may lie at another site", "energy_eV": -0.97, "lengths_Å": {"F106–H107": 1.08, "H107–O100": 1.26, "F106–H105": 1.51}, "stiff_vibrations_per_cm": [1331, 1468, 1590, 2535, 3354], "bonded_neighbours_Å": {"O100": "H101 0.98, H107 1.26, Hf71 2.05", "H105": "O77 1.00", "F106": "H107 1.08", "H107": "F106 1.08, O100 1.26"}, "bader_charges_e": {"O100": -1.3, "H105": 0.67, "F106": -0.78, "H107": 0.7, "sum over the atoms from the gas": -0.08}, "gap_eV": {"r²SCAN+rVV10": 4.29, "HSE06-D3(BJ)": 5.39}, "dipole_e_Å": 0.22, "other_bonds_since_the_reactants": "O100–H107 formed"}, {"state": "the path's start", "is": "a minimum", "energy_eV": -0.84, "lengths_Å": {"F106–H107": 1.0, "Hf71–F106": 3.67, "O61–H107": 1.48}, "other_bonds_since_the_reactants": "O51–Hf55 parted"}, {"state": "the saddle", "is": "a saddle", "lengths_Å": {"F106–H107": 1.03, "Hf71–F106": 2.71, "O61–H107": 1.38}, "imaginary_wavenumber_per_cm": 81, "stiff_vibrations_per_cm": [1312, 2155, 2438, 3596], "bonded_neighbours_Å": {"O61": "Hf62 2.04, Hf52 2.16, Hf71 2.44", "Hf71": "O100 1.99, O80 2.06, O56 2.06, O70 2.09, O67 2.15, O61 2.44, F106 2.71", "F106": "H107 1.03, Hf71 2.71", "H107": "F106 1.03"}, "bader_charges_e": {"O61": -1.37, "Hf71": 2.71, "F106": -0.79, "H107": 0.7, "sum over the atoms from the gas": -0.09}, "gap_eV": {"r²SCAN+rVV10": 4.35, "HSE06-D3(BJ)": 5.42}, "dipole_e_Å": 0.25}, {"state": "the path's end", "is": "a minimum", "energy_eV": -1.1, "lengths_Å": {"F106–H107": 1.97, "Hf71–F106": 2.02, "O61–H107": 0.97}, "stiff_vibrations_per_cm": [2693, 3607, 3678], "bonded_neighbours_Å": {"O61": "H107 0.97, Hf62 2.10, Hf52 2.21, Hf71 2.69", "Hf71": "O100 2.01, O70 2.10, O80 2.11, O56 2.15, O67 2.17, O61 2.69, F106 2.02", "F106": "Hf71 2.02", "H107": "O61 0.97"}, "bader_charges_e": {"O61": -1.35, "Hf71": 2.75, "F106": -0.78, "H107": 0.64, "sum over the atoms from the gas": -0.14}, "gap_eV": {"r²SCAN+rVV10": 4.3, "HSE06-D3(BJ)": 5.39}, "dipole_e_Å": 0.19}]}, "structures": {"about": "Positions in Å of the reacting groups and the atoms that hold them, with the vacuum along +z. The minima and saddles are r²SCAN+rVV10's. The slab is periodic in its plane, so two bonded atoms may be printed a cell apart.", "the path's start": "Hf52 7.49 3.13 13.56; O56 6.78 6.90 13.48; O61 8.31 4.63 14.93; Hf62 10.25 5.16 14.60; O67 7.94 8.79 14.84; O70 5.89 5.41 15.80; Hf71 7.43 6.78 15.41; O80 9.47 6.85 15.61; O100 6.66 7.73 16.97; F106 7.95 3.60 17.16; H107 8.07 3.99 16.25", "the saddle": "Hf52 7.49 3.13 13.57; O56 6.80 6.89 13.49; O61 8.31 4.61 14.91; Hf62 10.24 5.17 14.59; O67 7.94 8.80 14.85; O70 5.81 5.48 15.73; Hf71 7.40 6.81 15.46; O80 9.46 6.86 15.60; O100 6.57 7.84 16.94; F106 7.93 4.84 17.24; H107 8.10 4.54 16.28", "the path's end": "Hf52 7.47 3.09 13.54; O56 6.82 6.88 13.52; O61 8.33 4.50 15.02; Hf62 10.26 5.21 14.60; O67 7.95 8.85 14.87; O70 5.78 5.48 15.68; Hf71 7.32 6.91 15.61; O80 9.42 6.88 15.49; O100 6.21 8.13 16.77; F106 7.77 5.84 17.26; H107 8.06 4.41 15.95"}, "run_times": ["search for the step's paths with the learned potential PET-MAD and D3(BJ) (107 atoms): 3,268 s on 16 vCPUs (AMD EPYC).", "starts for a second search with the learned potential PET-MAD and D3(BJ) (107 atoms): 225 s on 8 vCPUs (Intel Xeon).", "searches for saddles and their ends with a learned potential, and not DFT (107 atoms): 56 s on one shared H100.", "single points on a second search's paths with the learned potential PET-MAD and D3(BJ) (107 atoms): 149 s on 4 vCPUs (AMD EPYC).", "r²SCAN+rVV10 relaxation, with the learned potential PET-MAD choosing the steps, 9 runs (105 to 107 atoms): 58 to 205 s each on 16 vCPUs (AMD EPYC, AMD EPYC 9755, Intel Xeon).", "r²SCAN+rVV10 single point, with a search for lower electronic states, 12 runs (105 to 107 atoms): 80 to 323 s each on 16 vCPUs (AMD EPYC, AMD EPYC 9755, Intel Xeon).", "r²SCAN+rVV10 relaxation of a molecule in the DFT code, with the learned potential PET-MAD choosing the steps (2 atoms): 11 s on 8 vCPUs (AMD EPYC).", "r²SCAN+rVV10 single point of a molecule in the DFT code, with a search for lower electronic states (2 atoms): 17 s on 8 vCPUs (AMD EPYC).", "r²SCAN+rVV10 search for saddles and their ends in the DFT code, with the learned potential PET-MAD choosing the steps (107 atoms): 1,513 s on 16 vCPUs (AMD EPYC).", "search for the lowest product with the learned potential PET-MAD and D3(BJ) (107 atoms): 491 s on 16 vCPUs (AMD EPYC).", "rev-vdW-DF2 single point, with a search for lower electronic states, 2 runs (105 to 107 atoms): 46 to 56 s each on 16 vCPUs (AMD EPYC).", "RPBE single point, with a search for lower electronic states, 2 runs (105 to 107 atoms): 46 to 56 s each on 16 vCPUs (AMD EPYC, Intel Xeon).", "HSE06-D3(BJ) single point, with a search for lower electronic states (107 atoms): 715 s on 16 vCPUs (Intel Xeon).", "ωB97M-V single point, with a search for lower electronic states (107 atoms): 1,771 s on 16 vCPUs (AMD EPYC).", "rev-vdW-DF2 single point of a molecule in the DFT code, with a search for lower electronic states (2 atoms): 9 s on 8 vCPUs (AMD EPYC).", "RPBE single point of a molecule in the DFT code, with a search for lower electronic states (2 atoms): 6 s on 8 vCPUs (AMD EPYC).", "HSE06-D3(BJ) single point of a molecule in the DFT code, with a search for lower electronic states (2 atoms): 12 s on 8 vCPUs (AMD EPYC).", "ωB97M-V single point of a molecule in the DFT code, with a search for lower electronic states (2 atoms): 30 s on 8 vCPUs (AMD EPYC).", "HSE06-D3(BJ) single point, with a search for lower electronic states (105 atoms): 16 s on one H200.", "ωB97M-V single point, with a search for lower electronic states (105 atoms): 39 s on one H100.", "rev-vdW-DF2 single points on 3 structures in the DFT code, with a search for lower electronic states (107 atoms): 332 s on 16 vCPUs (AMD EPYC 9755).", "RPBE single points on 3 structures in the DFT code, with a search for lower electronic states (107 atoms): 219 s on 16 vCPUs (AMD EPYC 9755).", "HSE06-D3(BJ) single points on 3 structures in the DFT code, with a search for lower electronic states (107 atoms): 58 s on one H100.", "ωB97M-V single points on 3 structures in the DFT code, with a search for lower electronic states (107 atoms): 114 s on one H100.", "r²SCAN+rVV10 force constants by finite differences in the DFT code, 4 runs (105 to 107 atoms): 626 to 1,193 s each on 16 vCPUs (AMD EPYC, AMD EPYC 9755).", "r²SCAN+rVV10 force constants by finite differences in the DFT code (2 atoms): 25 s on 8 vCPUs (AMD EPYC)."]}